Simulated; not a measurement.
{"formula": "Co4Ni7Ir", "space_group": "P-1", "property": "magnetic ground state among collinear orders", "method": {"name": "r²SCAN", "program": "dft", "known_error": "On metals of V to Ni other than oxides and halides in our tests, it told rightly whether a magnet has a net moment or is an antiferromagnet in 82 of 96, made strong magnets' net moments 14% too large on average, and gave moments to 13 of 22 that have no magnetic order. Its competing phases and elements may have used any of our builds. Put on one zero, their energies agreed within 0.13 meV per atom in nine of ten, but about one magnetic run in fifty ended in another state."}, "notes": ["The moments are spins alone, and a site's is that within a sphere whose radius is about 0.4 of its atom's shortest bond.", "A label such as Co1 counts that element's sites, in the structure's order.", "The values with spin–orbit coupling rest on a further run, with no atom moved and the spins started along c. All the others leave it out.", "Moments that are too large can reverse the polarisation's sign, as they do in iron.", "r²SCAN puts the magnetic metals Cr, Fe and Co too low in energy beside many of their compounds, so one that has been made can seem unstable, most of all where that element is among its competing phases.", "In our tests r²SCAN made most magnetic metals' net moments too large, a few by over half. A weak moment can be several times too large, and even a large one may not be real."], "caution": "Some of these results are doubtful; see the notes after them.", "values": {"magnetic_order": "ferromagnetic", "kind_of_order_is_decided_in_this_method": true, "net_moment_μB_per_formula_unit": 13.26, "magnetisation_T": 1.17, "site_moments_μB": {"Co1": 2.01, "Co2": 2.06, "Ni1": 0.72, "Ni2": 0.77, "Ni3": 0.81, "Ni4": 0.76, "Ir": 0.69}, "spin_polarisation_at_fermi_level_percent": -61, "with_spin_orbit": {"sizes_of_spin_moments_μB": {"Co": 2.03, "Ni": 0.76, "Ir": 0.66}, "net_spin_moment_μB_per_formula_unit": 13.16}, "without_it_on_the_same_k_points": {"sizes_of_spin_moments_μB": {"Co": 2.04, "Ni": 0.78, "Ir": 0.7}, "net_spin_moment_μB_per_formula_unit": 13.3}, "list_of_orders": [{"order": "parallel spins", "energy_meV_per_magnetic_atom": 0}, {"order": "spins opposed in none of the Co2–Co2 pairs at 2.43 Å, none of the Ni3–Ni3 pairs at 2.43 Å, none of the Co1–Co2 pairs at 2.46 Å and half of the Co1–Ni2 pairs at 4.32 Å (0.7 μB on only 2/3 of the Ni)", "energy_meV_per_magnetic_atom": 47}, {"order": "spins opposed in none of the Co2–Co2 pairs at 2.43 Å, all of the Ni3–Ni3 pairs at 2.43 Å, none of the Co1–Co2 pairs at 2.46 Å, none of the Ni4–Ni4 pairs at 2.47 Å and half of the Co1–Ni2 pairs at 4.32 Å (0.3 to 0.7 μB on Ni)", "energy_meV_per_magnetic_atom": 79}, {"order": "spins opposed in all of the Co2–Co2 pairs at 2.43 Å, none of the Ni3–Ni3 pairs at 2.43 Å, none of the Co1–Co2 pairs at 2.46 Å and none of the Ni4–Ni4 pairs at 2.47 Å (0.6 μB on only 2/3 of the Ni)", "energy_meV_per_magnetic_atom": 87}]}, "structure": {"cell": {"a": 4.276, "b": 5.049, "c": 6.523, "alpha": 79.08, "beta": 72.69, "gamma": 89.77}, "sites": [["Co", "2i", 0.0043, 0.6685, 0.3388], ["Co", "2i", 0.4994, 0.9158, 0.3379], ["Ni", "1a", 0, 0, 0], ["Ni", "2i", 0.0002, 0.8382, 0.6644], ["Ni", "2i", 0.5001, 0.4159, 0.3373], ["Ni", "2i", 0.4994, 0.7558, 0.9993], ["Ir", "1c", 0, 0.5, 0]], "relaxed_in": "r²SCAN", "starting_structure": "a calculated one from the Alexandria database"}, "ground_state": {"method": "r²SCAN", "program": "dft", "energy_above_hull_meV_per_atom": 16}, "notes_on_the_results": {"notes": ["By their coarse meshes of k-points, the list's energies can be several meV off.", "The polarisation is averaged over about 0.1 eV, and is negative since it favours the minority spin.", "This is the lowest state found from 47 collinear starts. The list's distances and energies, per Co or Ni atom, are from rougher runs with fewer k-points, on the structure relaxed from parallel spins. With the two compared states relaxed and with the full k-points, the best other state lies 45 meV per Co or Ni atom higher. The list leaves out further states, from +91 up."]}}